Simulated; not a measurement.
{"formula": "MnF2", "space_group": "P4_2/mnm", "property": "the electronic permittivity and Born charges in a chosen functional, on the same structure", "method": {"name": "the electrons' response, starting from the crystal as relaxed in r²SCAN+U (U = 1.7 eV on Mn)", "program": "our DFT code", "settings": {"functional": "hse06"}, "run_in": "HSE06", "as_run": ["Our DFT code calculated the response to a field by perturbation theory in HSE06, on the structure from r²SCAN+U, in its magnetic order."], "by_quantity": ["birefringence: HSE06, on the structure from r²SCAN+U, of the electrons alone, at long wavelengths; in size", "electronic permittivity: HSE06, on the structure from r²SCAN+U", "refractive index: HSE06, on the structure from r²SCAN+U, of the electrons alone, at long wavelengths"], "in_general": "Perturbation theory in the chosen functional, with no U, gives the electrons' response to a uniform field, with local fields and exchange and correlation. The structure and magnetic order stay the ground state's, so a difference between functionals is the electrons' alone. Against about 20 crystals' measurements, the mean permittivity in PBEsol was typically 10% high, in r²SCAN 4% high and in HSE06 2% off, more at narrow gaps. Our DFT code, or in a repeat VASP, gives the permittivity and the Born charges, and our own scripts impose the crystal's symmetry and the charges' sum rule, and take square roots for the indices."}, "structure": {"cell": {"a": 4.887, "c": 3.319}, "sites": [["Mn", "2a", 0, 0, 0], ["F", "4f", 0.3051, 0.3051, 0]], "relaxed_in": "r²SCAN+U (U = 1.7 eV on Mn)", "starting_structure": "a measured one from the Crystallography Open Database"}, "values": {"electronic_permittivity_in_HSE06": 2.28, "refractive_index_in_HSE06": 1.509, "birefringence_in_HSE06": 0.028}, "notes_on_the_results": {"notes": ["Our DFT code calculated the response to a field by perturbation theory in HSE06, on the structure from r²SCAN+U, in its magnetic order.", "Electronic permittivity ε∞, with the ions held: 2.25 in the plane of a and b and 2.33 along c, with a mean of 2.28. Well below the gap and above the vibrations, the mean gives a refractive index of 1.509, and the birefringence is 0.028, with the higher index for a field along c.", "Born charges in e, as means over directions: Mn +2.35 (principal values +2.09, +2.43 and +2.52), F −1.17 (principal values −1.55, −1.26 and −0.71)."]}, "run_times": {"this_calculation": ["Our DFT code, HSE06 single point (6 atoms, 45 k-points, spin-polarised): 13 s on 16 vCPUs (Intel Xeon).", "Our DFT code, HSE06 DFPT permittivity and Born charges with their ground state (6 atoms, 45 k-points, 96-point k-mesh for the field's response in a reduced basis, 36-point k-mesh for the exact exchange in that response, spin-polarised): 15 min on 16 vCPUs (Intel Xeon).", "Together these used 4.1 vCPU-hours."]}}